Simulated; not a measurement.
{"formula": "TlCu2O2(SeO4)2", "space_group": "C2/m", "property": "magnetocrystalline anisotropy and orbital moments", "method": {"name": "r²SCAN with spin–orbit coupling, by second variation with a local stand-in for r²SCAN's exchange–correlation kernel in the spins' response", "program": "dft", "known_error": "Our tests hardly cover such a crystal, and so don't give its error."}, "notes": ["These values belong to the calculated collinear order, which may well not be the real one, and another order would have others.", "Orbital moments are means over a site's atoms, within atomic spheres, in second variation, and positive where parallel to the atom's spin.", "The finest k-mesh has 1,440 points, with 128 empty bands and a smearing of 0.1 eV.", "The anisotropy is for 0 K, and includes the dipolar energy. We haven't tested the orbital moments against measurements.", "An element's sites are numbered as they come in the structure.", "The remaining notes are on the crystal's structure and ground state.", "r²SCAN binds monovalent Cu in oxides too weakly against divalent Cu and the metal, by about 0.1 eV for each Cu atom in our test against measurement. So it makes Cu₂O unstable against CuO and Cu, though the real one is stable.", "Without a U, r²SCAN can turn an insulating oxide or halide with moments into a metal.", "r²SCAN can give a metal moments that are too large, or that the real one lacks, and can choose the wrong order."], "caution": "Some of these results are doubtful; see the notes after them.", "values": {"anisotropy_constant_MJ_per_m3": 0.022, "anisotropy_energy_meV_per_magnetic_atom": 0.016, "easy_axis": "[0.94 0 1]", "hard_axis": "[−0.89 0 1]", "direction_is_clear_of_the_known_error": false, "spin_magnetisation_T": 0.05, "orbital_moments_μB": {"spins along [0.94 0 1]": {"Cu": 0.004, "O1": 0.0}, "spins along b": {"Cu": 0.003, "O1": 0.007}}}, "structure": {"cell": {"a": 9.492, "b": 6.047, "c": 8.81, "beta": 117.59}, "sites": [["Tl", "2a", 0, 0, 0], ["Cu", "4f", 0.25, 0.25, 0.5], ["Se", "4i", 0.4427, 0, 0.2431], ["O", "4i", 0.1808, 0, 0.5487], ["O", "4i", 0.3353, 0, 0.3437], ["O", "4i", 0.3386, 0, 0.0376], ["O", "8j", 0.0592, 0.2717, 0.2964]], "relaxed_in": "r²SCAN", "starting_structure": "a calculated one from the Materials Project"}, "ground_state": {"method": "r²SCAN", "program": "dft", "energy_above_hull_meV_per_atom": 143, "magnetic_order": "ferromagnetic", "kind_of_order_is_decided_in_this_method": false}, "notes_on_the_results": {"notes": ["These values may be far off, even in sign, since it is an insulator in which O's moment isn't that of a d shell.", "Spin–orbit coupling is added to the collinear state by second variation. In r²SCAN the spin moments within atomic spheres are Cu 0.05, O1 0.37 μB.", "The easiest direction comes out as [0.94 0 1]. Spins along b cost 0.0156 meV per magnetic atom more, and along [−0.89 0 1], the hardest, 0.0178. The barrier between the first two is K = 0.0222 MJ/m³, to within about 0.0003 from the k-points and their smearing. K is less than semilocal functionals usually miss by in an insulator, so which direction is easier isn't settled.", "In meV per magnetic atom, the energy along b less that along [0.94 0 1] is made of +0.0169 from spin–orbit coupling in second variation and −0.0014 from the dipolar fields of every atom's moment, an anion's too (without a sample's shape). Half the change in each element's spin–orbit energy is Tl +0.0002, Cu +0.0131, Se +0.0000, O +0.0040. That splits what two elements cause together equally between them, and would add up to the first part if second order were exact.", "The anisotropy field 2|K|/M would be 1.08 T and the hardness 3.22, but no field, magnetic hardness or energy product is given as a value, since K's sign isn't settled.", "The DFT code's own check of how the spins respond is poor here, so second variation may be far off a self-consistent result.", "The remaining notes are on the crystal's structure and ground state.", "The magnetic order is undecided, since the lowest states are too close to rank with confidence."]}, "run_times": {"this_property": ["r²SCAN single point with force-theorem magnetic anisotropy, 2 runs (15 atoms, 180 k-points, spin-polarised): 70 s and 3.6 min (1,440-point k-mesh for the non-self-consistent bands) on 16 vCPUs (AMD EPYC).", "pymatgen, Ewald sums of magnetic dipoles: 1 s on 4 vCPUs (AMD EPYC).", "Together these used 76 vCPU-minutes."]}}